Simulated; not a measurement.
{"formula": "AgSb3S5", "space_group": "C2/m", "property": "Mössbauer parameters", "of": {"nucleus": "121Sb"}, "method": {"name": "r²SCAN", "program": "dft", "known_error": "In our tests its isomer shifts missed 16 measured ones by 0.5 mm/s on average, and its quadrupole couplings missed 83 measured ones of various elements, three of them Sb's, by 10% in the median."}, "notes": ["The parameters are for atoms at rest. Velocities are for the γ ray of 37.13 keV. The coupling is eQVzz, for the ground level's tabulated quadrupole moment Q of −543 mb (Stone, IAEA, INDC(NDS)-0833, 2021). A site's number counts its element's sites in the structure's order.", "The isomer shift is against InSb, from the density at the nucleus by a straight line that is fitted to the measured shifts of 16 sites. In our tests that line put InSb itself at +0.47 mm/s, and not at zero. How well it ranks similar crystals hasn't been tested.", "Spin–orbit coupling is left out, which can move the gradients at and beside Sb. In our tests it moved some heavy elements' by next to nothing, and Bi's in Bi₂Se₃ by over half.", "Where the asymmetry is near 1, the signs and Vzz's axis say little.", "The remaining notes are on the crystal's structure and ground state.", "r²SCAN puts Cu's and Ag's filled d levels too high, so such a compound's gap is typically 0.6 to 1.1 eV too narrow, and can close."], "structure": {"cell": {"a": 13.368, "b": 3.936, "c": 16.307, "beta": 96.68}, "sites": [["Ag", "2a", 0, 0, 0], ["Ag", "2d", 0, 0.5, 0.5], ["Sb", "4i", 0.0201, 0, 0.2871], ["Sb", "4i", 0.2449, 0, 0.613], ["Sb", "4i", 0.285, 0, 0.1057], ["S", "4i", 0.0748, 0, 0.863], ["S", "4i", 0.145, 0, 0.4413], ["S", "4i", 0.3452, 0, 0.9671], ["S", "4i", 0.3515, 0, 0.7538], ["S", "4i", 0.4051, 0, 0.3528]], "relaxed_in": "r²SCAN", "starting_structure": "a guess, made by putting other elements into another crystal's structure, and relaxing or resizing it with learned potentials"}, "values": {"sites": {"Sb1": {"isomer_shift_mm_per_s": -8.21, "quadrupole_coupling_mm_per_s": 0.52, "Vzz_1e21_V_per_m2": -1.17, "asymmetry": 0.85, "Vzz_axis": "at 18° to its shortest bond (to S)"}, "Sb2": {"isomer_shift_mm_per_s": -7.47, "quadrupole_coupling_mm_per_s": 3.29, "Vzz_1e21_V_per_m2": -7.51, "asymmetry": 0.07, "Vzz_axis": "at 31° to its shortest bond (to S)"}, "Sb3": {"isomer_shift_mm_per_s": -6.42, "quadrupole_coupling_mm_per_s": 9.48, "Vzz_1e21_V_per_m2": -21.6, "asymmetry": 0.06, "Vzz_axis": "towards a neighbouring S"}}, "mean_isomer_shift_mm_per_s": -7.37}, "ground_state": {"method": "r²SCAN", "program": "dft", "energy_above_hull_meV_per_atom": 35, "magnetic_order": "none"}, "notes_on_the_results": {"notes": ["By Löwdin's projections, Sb1's valence shell holds 1.93 s and 2.29 p electrons, of which the p orbital along the axis of Vzz holds 0.76 electrons, and the two across it 0.76 each on average; Sb2's valence shell holds 1.91 s and 2.33 p electrons, of which the p orbital along the axis of Vzz holds 0.81 electrons, and the two across it 0.76 each on average; Sb3's valence shell holds 1.88 s and 2.36 p electrons, of which the p orbital along the axis of Vzz holds 0.87 electrons, and the two across it 0.74 each on average. These counts move charge from anions to cations, so they compare only between sites with like neighbours, and to about 0.03 electron. In our tests an imbalance of under 0.2 electron followed the gradient poorly. In a few test crystals an s electron was worth about −19 mm/s of shift, and a p electron +1."]}, "run_times": {"this_property": ["r²SCAN single point with electric field gradients (18 atoms, 120 k-points): 12 s on 16 vCPUs (AMD EPYC).", "r²SCAN single point (18 atoms, 120 k-points): 18 s on 16 vCPUs (AMD EPYC).", "Together these used 8.0 vCPU-minutes."]}}